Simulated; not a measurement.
{"formula": "Na2Sc2TeS6", "space_group": "C2/m", "property": "effective masses", "method": {"name": "r²SCAN without spin–orbit coupling or phonons, as the bare bands' conductivity masses, averaged over each edge's carriers at 300 K", "program": "The DFT code and BoltzTraP2 26.3.1", "known_error": "In our tests against HSE06 with spin–orbit coupling, r²SCAN's mean masses were 8% off for the electrons of 12 semiconductors and 13% off for the holes of nine, which were mostly too light."}, "notes": ["A carrier's mass is the harmonic mean over directions.", "The distance to the next band is the least at one k-point, among the states within 0.1 eV of the edge.", "Spin–orbit coupling on its heavy atoms can change the masses markedly.", "Coordinates of k are in the reciprocal axes of the conventional cell.", "The remaining notes are on the crystal's structure and ground state.", "The gap in r²SCAN is typically 20 to 30% too narrow, by our tests.", "With spin–orbit coupling a gap in r²SCAN is usually too narrow, so it needn't be nearer the real one than the gap without."], "caution": "Some of these results are doubtful; see the notes after them.", "structure": {"cell": {"a": 6.542, "b": 11.354, "c": 7.017, "beta": 107.53}, "sites": [["Na", "4g", 0, 0.1636, 0], ["Sc", "4h", 0, 0.3334, 0.5], ["Te", "2c", 0, 0, 0.5], ["S", "4i", 0.268, 0, 0.2832], ["S", "8j", 0.2373, 0.17, 0.7147]], "relaxed_in": "r²SCAN", "starting_structure": "a calculated one from the Alexandria database"}, "values": {"electron_mass_mₑ": 2.3, "electron_masses_by_direction_mₑ": {"along b": 1.6, "at 4° from [101]": 2.0, "along [10−1]": 6.4}, "electron_density_of_states_mass_mₑ": 5.1, "effective_density_of_conduction_states_at_300_K_per_cm3": 2.9e+20, "conduction_bottom_at": "near k = (0, 0.57, 0)", "distance_to_the_next_conduction_band_eV": 0.01, "hole_mass_mₑ": 1.2, "hole_masses_by_direction_mₑ": {"along b": 0.77, "at 5° from a": 0.99, "at 5° from the normal to the ab plane": 7.4}, "hole_density_of_states_mass_mₑ": 5.3, "effective_density_of_valence_states_at_300_K_per_cm3": 3e+20, "valence_top_at": "near k = (0.1, 0.38, 0.1)", "distance_to_the_next_valence_band_eV": 0.56}, "ground_state": {"method": "r²SCAN", "program": "dft", "energy_above_hull_meV_per_atom": 34, "magnetic_order": "none"}, "notes_on_the_results": {"notes": ["HSE06 puts the conduction bottom at zone-boundary point k = (0.5, 0.5, −0.5), so the electrons' masses may differ from these."]}, "run_times": {"this_property": ["r²SCAN single point with band energies, 2 runs (11 atoms, 36 k-points): 7 s (bands at 2 k-points) and 24 s (bands at 72 k-points) on 4 vCPUs (Intel Xeon).", "r²SCAN single point with band energies, 4 runs (11 atoms, 36 k-points): from 8 s (bands at 279 k-points) to 11 s (bands at 320 k-points) on 16 vCPUs, summing to 36 s.", "BoltzTraP2, band interpolation and Boltzmann transport (11 atoms, 6 bands, 575 irreducible k-points): 7 s on 4 vCPUs (Intel Xeon).", "Together these used 12 vCPU-minutes."]}}